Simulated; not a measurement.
{"formula": "Pd4Pt3Cu2", "space_group": "C2/m", "property": "optical response and colour of a metal", "method": {"name": "r²SCAN", "program": "dft", "known_error": "In our tests on 21 metals, its reflectance near 633 nm missed the measured one by 4 percentage points in the median, but by 19 to 28 in copper, TiN and AuAl₂, and in an earlier test by 38 in VN."}, "notes": ["The spectrum is that of independent particles, without local fields or spin–orbit coupling. The free electrons' damping isn't calculated, but taken as 0.1 eV. The transitions between bands are smeared by 0.1 eV, and their lifetimes, which would smooth peaks and dips, are left out.", "A reflectance is a flat surface's at normal incidence, and the colour is that of its mirror reflection in daylight. They and ε are means over polarisations. The film is free-standing and has that mean ε, and the sunlight is AM1.5G. The sphere is far smaller than the wavelength, and a value for a range is a mean over photon energy.", "r²SCAN puts the filled d bands of Cu too high, so any transitions from them begin too low, in a true metal by some tenths of an eV.", "The lowest plasmon is taken as the first energy at which ε₁ rises through zero with an ε₂ under 2, or under 5 if that zero is sharp."], "values": {"unscreened_plasma_energy_of_free_electrons_eV": 4.4, "least_unscreened_plasma_energy_over_polarisations_eV": 3.6, "polarisation_of_plasmon_and_onset": "in the direction in which the crystal conducts best", "lowest_plasmon_eV": null, "interband_onset_eV": null, "reflectance_percent": {"450 nm": 66, "550 nm": 71, "633 nm": 74, "650 nm": 74}, "permittivity_at_633_nm": {"ε1": -18, "ε2": 20}, "interband_ε2": {"0.5 eV": 191, "0.75 eV": 110, "1 eV": 62, "1.25 eV": 41, "1.5 eV": 30, "2 eV": 19, "3 eV": 11, "5 eV": 4.6}, "plasmonic_quality_−ε1/ε2_at_633_nm": 0.9, "colour_CIELAB": {"L*": 88, "a*": 0, "b*": 4, "C*": 4}, "sunlight_absorbed_by_an_opaque_piece_percent": 24, "daylight_through_a_10_nm_film_percent": 21, "width_of_hyperbolic_range_eV": 0.0, "absorption_of_a_small_sphere_in_water_um2_per_um3": {"400 to 700 nm": 15, "700 to 1350 nm": 2.5}, "mean_interband_ε2_from_800_to_2500_nm": 77}, "structure": {"cell": {"a": 11.585, "b": 3.888, "c": 6.03, "beta": 108.32}, "sites": [["Pd", "4i", 0.2225, 0, 0.3245], ["Pd", "4i", 0.4459, 0, 0.6745], ["Pt", "2a", 0, 0, 0], ["Pt", "4i", 0.1143, 0, 0.6773], ["Cu", "4i", 0.3307, 0, 0.999]], "relaxed_in": "r²SCAN", "starting_structure": "a calculated one from the Alexandria database"}, "ground_state": {"method": "r²SCAN", "program": "dft", "energy_above_hull_meV_per_atom": 13, "magnetic_order": "none"}, "notes_on_the_results": {"notes": ["The free electrons' plasma energy is 4.40 eV (4.8 at 9° from a, 4.7 along b and 3.6 nearly perpendicular to the ab plane). The plasmon is given for light polarised in the direction in which the crystal conducts best. That polarisation's ε₁ first rises through zero at 7.53 eV, but with an ε₂ of 2.6 that is too damped to count as a plasmon. With such a loss a zero counts only if its width is under a fifth of its energy, and this one's width is 5.34 eV. That polarisation has no plasmon up to 24 eV.", "For light polarised in the direction in which the crystal conducts best, the ε₂ of the transitions between bands is already over 1 at 0.3 eV, the lowest energy that is looked at, so no onset is given.", "The absorption of a small sphere of it in water has no strong, clear peak between 0.5 and 5 eV, but rises to 109 μm² per μm³ by 5 eV. The sphere's plasmon needs ε₁ near −3.5 and a small ε₂.", "From 7.42 eV to 7.56 eV, ε₁ is negative for one polarisation and positive for another. But to count as hyperbolic it has to be larger in size than ε₂ in both, and no such range is 0.05 eV wide. Within that stretch it comes nearest at 7.48 eV, where ε is −0.07 + 2.7i at 28° from a and 0.06 + 2.7i at 46° from c."]}, "run_times": {"this_property": ["r²SCAN single point with independent-particle optics (9 atoms, 525 k-points, 160 bands, k·p interpolation between the k-points): 3.5 min on 4 vCPUs (AMD EPYC)."]}}